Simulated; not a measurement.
{"formula": "BaCr2P2", "space_group": "I4/mmm", "property": "plasma frequency and Fermi velocity", "method": {"name": "r²SCAN", "program": "The DFT code and BoltzTraP2 26.3.1", "known_error": "In our tests on 28 metals, its plasma frequencies missed the measured ones by 13% in the median and were mostly too high, most of all in the magnets Fe and FeSn, at 1.7 and 2.6 times the measured."}, "notes": ["BoltzTraP2 interpolated the bands from 112 irreducible k-points. The sums over the Fermi surface are at 300 K, without spin–orbit coupling. The plasma frequency is Drude's, unscreened. All electrons are taken to have one mean free path λ, which isn't calculated. Correlations that make electrons heavier are left out.", "These are the figures of the magnetic order that is given, and can change much with that order.", "The remaining notes are on the crystal's structure and ground state.", "r²SCAN can give a metal moments that are too large, or that the real one lacks, and can choose the wrong order.", "r²SCAN's large moments on Cr made several metals' volumes over 5% too large in our tests."], "values": {"plasma_frequency_eV": 3.12, "rms_fermi_velocity_1e5_m_per_s": 3.86, "resistivity_times_mean_free_path_1e-16_ohm_m2": 19.9, "lowest_plasma_frequency_eV": 1.71, "highest_plasma_frequency_eV": 3.63, "resistivity_times_mean_free_path_along_best_axis_1e-16_ohm_m2": 14.5, "resistivity_times_mean_free_path_along_worst_axis_1e-16_ohm_m2": 76.3}, "structure": {"cell": {"a": 4.024, "c": 12.7}, "sites": [["Ba", "2a", 0, 0, 0], ["Cr", "4d", 0, 0.5, 0.25], ["P", "4e", 0, 0, 0.3529]], "relaxed_in": "r²SCAN", "starting_structure": "a calculated one, made by putting other elements into a structure from the Materials Project or the Crystallography Open Database and relaxing it with the learned potential PET-OMat"}, "ground_state": {"method": "r²SCAN", "program": "dft", "energy_above_hull_meV_per_atom": 0, "magnetic_order": "antiferromagnetic"}, "notes_on_the_results": {"notes": ["The plasma frequency is 3.63 eV in the ab plane and 1.71 along c, with a root mean square of 3.12. On their own k-mesh, these sums have 0.52 states per eV and atom at the Fermi level.", "The resistivity times λ is 14.5 × 10⁻¹⁶ Ω m² in the ab plane and 76.3 along c, with a harmonic mean of 19.9."]}, "run_times": {"this_property": ["r²SCAN single point with band energies, 3 runs (10 atoms, 432 k-points, spin-polarised): from 8 s (bands at 50 k-points) to 25 s (bands at 320 k-points) on 16 vCPUs (AMD EPYC), summing to 48 s.", "BoltzTraP2, band interpolation and Boltzmann transport, 2 runs (10 atoms, 12 bands): 4 s (50 irreducible k-points) and 4 s (112 irreducible k-points) on 4 vCPUs (AMD EPYC).", "Together these used 13 vCPU-minutes."]}}